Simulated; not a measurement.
{"formula": "Sc6RuSn2", "space_group": "P-62m", "property": "electric field gradients and quadrupole couplings", "method": {"name": "r²SCAN", "program": "dft", "known_error": "In our tests on 74 crystals, none a known magnet or with a U, 83 quadrupole couplings lay typically 10% from the measured ones, but small ones can be far off, and in four salts with nearly degenerate d orbitals Fe's Mössbauer splittings were mostly 1.6 to 3 times too large."}, "notes": ["The gradients are for atoms at rest. Vzz is the tensor's principal value of largest size. A coupling is the size of eQVzz/h, for the isotope's tabulated quadrupole moment Q (Stone, IAEA, INDC(NDS)-0833, 2021). A site's number counts its element's sites in the structure's order.", "Spin–orbit coupling is left out, which can move the gradients at and beside Sn. In our tests it moved some heavy elements' by next to nothing, and Bi's in Bi₂Se₃ by over half.", "The gradients are those of the magnetic state, whose order, uneven filling of the orbitals or slight distortion can give a site a gradient or an asymmetry that the structure's symmetry forbids. Where it makes a site's atoms differ, the largest is given. An NQR line leaves out the hyperfine field of that order, which would split it."], "caution": "Some of these results are doubtful; see the notes after them.", "structure": {"cell": {"a": 7.662, "c": 3.987}, "sites": [["Sc", "3f", 0.3982, 0, 0], ["Sc", "3g", 0.7622, 0, 0.5], ["Ru", "1a", 0, 0, 0], ["Sn", "2d", "1/3", "2/3", 0.5]], "relaxed_in": "r²SCAN", "starting_structure": "a calculated one from the Alexandria database"}, "values": {"sites": {"Sc1": {"Vzz_1e21_V_per_m2": -0.8, "asymmetry": 0.38, "Vzz_axis": "at right angles to c (towards a neighbouring Ru)", "isotope": "45Sc", "quadrupole_coupling_size_MHz": 4.28, "highest_NQR_line_MHz": 0.904}, "Sc2": {"Vzz_1e21_V_per_m2": 1.92, "asymmetry": 0.13, "Vzz_axis": "at right angles to c", "isotope": "45Sc", "quadrupole_coupling_size_MHz": 10.2, "highest_NQR_line_MHz": 2.19}, "Ru": {"Vzz_1e21_V_per_m2": 8.24, "asymmetry": 0.0, "isotope": "101Ru", "quadrupole_coupling_size_MHz": 91.7, "highest_NQR_line_MHz": 27.5}, "Sn": {"Vzz_1e21_V_per_m2": 4.68, "asymmetry": 0.0}}}, "ground_state": {"method": "r²SCAN", "program": "dft", "energy_above_hull_meV_per_atom": 32, "magnetic_order": "ferromagnetic"}, "notes_on_the_results": {"notes": ["At Ru and Sn, a coarser mesh of k-points may change the gradient by up to a quarter, or by 0.04 × 10²¹ V/m² where it is small.", "The remaining notes are on the crystal's structure and ground state.", "DFT often gives a metal weak moments that the real one lacks, so this one's may not be real."]}, "run_times": {"this_property": ["r²SCAN single point with electric field gradients, 2 runs (9 atoms, spin-polarised): 53 s (1,296 k-points) and 87 s (2,541 k-points) on 16 vCPUs (AMD EPYC)."]}}